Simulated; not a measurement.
{"formula": "Mg2Ga6Al", "space_group": "Amm2", "property": "plasma frequency and Fermi velocity", "method": {"name": "r²SCAN", "program": "The DFT code and BoltzTraP2 26.3.1", "known_error": "In our tests on 28 metals, its plasma frequencies missed the measured ones by 13% in the median and were mostly too high, most of all in the magnets Fe and FeSn, at 1.7 and 2.6 times the measured."}, "notes": ["BoltzTraP2 interpolated the bands from 3872 irreducible k-points. The sums over the Fermi surface are at 300 K, without spin–orbit coupling. The plasma frequency is Drude's, unscreened. All electrons are taken to have one mean free path λ, which isn't calculated. Correlations that make electrons heavier are left out."], "structure": {"cell": {"a": 3.098, "b": 13.974, "c": 7.572}, "sites": [["Mg", "4d", 0, 0.1539, 0], ["Ga", "2a", 0, 0, 0.4214], ["Ga", "2b", 0.5, 0, 0.1396], ["Ga", "4d", 0, 0.1495, 0.63], ["Ga", "4e", 0.5, 0.1967, 0.3187], ["Al", "2b", 0.5, 0, 0.7763]], "relaxed_in": "r²SCAN", "starting_structure": "a calculated one from the Alexandria database"}, "values": {"plasma_frequency_eV": 7.01, "rms_fermi_velocity_1e5_m_per_s": 9.98, "resistivity_times_mean_free_path_1e-16_ohm_m2": 10.7, "lowest_plasma_frequency_eV": 6.48, "highest_plasma_frequency_eV": 7.38, "resistivity_times_mean_free_path_along_best_axis_1e-16_ohm_m2": 10.3, "resistivity_times_mean_free_path_along_worst_axis_1e-16_ohm_m2": 11.5}, "ground_state": {"method": "r²SCAN", "program": "dft", "energy_above_hull_meV_per_atom": 145, "magnetic_order": "none"}, "notes_on_the_results": {"notes": ["The plasma frequency is 7.38 eV along c, 7.14 along a and 6.48 along b, with a root mean square of 7.01. On their own k-mesh, these sums have 0.34 states per eV and atom at the Fermi level.", "The resistivity times λ is 10.3 × 10⁻¹⁶ Ω m² along a, 10.4 along c and 11.5 along b, with a harmonic mean of 10.7."]}, "run_times": {"this_property": ["r²SCAN single point with band energies (9 atoms, 288 k-points, bands at 90 k-points): 21 s on 4 vCPUs (AMD EPYC).", "r²SCAN single point with band energies, 9 runs (9 atoms, 288 k-points): from 11 s (bands at 225 k-points) to 87 s (bands at 1,936 k-points) on 16 vCPUs, summing to 4.5 min.", "BoltzTraP2, band interpolation and Boltzmann transport, 4 runs (9 atoms, 7 bands): from 13 s (225 irreducible k-points) to 26 s (1,488 irreducible k-points) on 4 vCPUs (AMD EPYC), summing to 75 s.", "BoltzTraP2, band interpolation and Boltzmann transport (9 atoms, 7 bands, 3,872 irreducible k-points): 61 s on 32 vCPUs (AMD EPYC).", "Together these used 1.8 vCPU-hours."]}}